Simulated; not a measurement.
{"title": "On bare CoO(100), Ga(CH₃)₃ converts the oxide: one Co atom leaves with CH₃ ligands, and the rest of the reagent stays", "sort": "conversion", "process": "A model of a step in thermal atomic layer etching. Materials and reagents are varied systematically, so this pair needn't be a known or workable etch.", "surface": "bare CoO(100). The reacting atom is one of the top Co atoms, chosen for its low coordination. It starts with 5 O as neighbours.", "notation": "Each energy is that of its equation's right side less the left, so it's negative where energy is released. What isn't in square brackets is a gas.", "series": [{"series": "On oxides, Ga(CH₃)₃ converts the oxide: a metal atom leaves with CH₃ ligands, and the rest of the reagent stays", "what_changes": "the surface", "here": "bare CoO(100)"}, {"series": "On the (100) face of a rock-salt oxide, Ga(CH₃)₃ converts the oxide: a metal atom leaves with CH₃ ligands, and the rest of the reagent stays", "what_changes": "the compound", "here": "CoO"}, {"series": "On bare CoO(100), a reagent converts the oxide: one Co atom leaves with CH₃ ligands, and the rest of the reagent stays", "what_changes": "the reagent", "here": "Ga(CH₃)₃"}, {"series": "On bare CoO(100), M(CH₃)₃ converts the oxide: one Co atom leaves with CH₃ ligands, and the rest of the reagent stays", "what_changes": "the central atom M", "here": "Ga"}], "method": {"slab": "The slab was cut from the crystal, at r²SCAN+rVV10's lattice, as a stoichiometric and nonpolar one whose ending the learned potential PET-MAD chose. Both its sides were relaxed in r²SCAN+rVV10 before its lowest atoms were held. Its ions start in high spin, in an antiferromagnetic order. The searches for lower electronic states keep that order, and no Hubbard U is used. For this record DFT relaxed all but the 32 held atoms of the slab's 128 (Co₆₄O₆₄), in a periodic cell of 11.94 by 12.27 Å at 76° (1.42 nm²) that is 25 Å high.", "dft": "Plane-wave PAW DFT in our DFT code, with a cutoff of 570 eV (around which the plane waves fade out), the Γ point alone, Gaussian smearing of 0.02 eV and a dipole correction. Each gas is one molecule in a box, at the same cutoff. Structures were converged on r²SCAN+rVV10's own forces, to 0.03 eV/Å unless a doubt says otherwise, by our optimiser, in which a learned potential only chooses the next point. Each energy is then a single point with a search for lower electronic states, magnetic ones included. The values in HSE06-D3(BJ), rev-vdW-DF2 and RPBE are such single points on r²SCAN+rVV10's structures, and not those methods' own minima or saddles. RPBE has no dispersion term, so can put a state that dispersion binds, as it does a large adsorbed molecule, far too high.", "search": "Each changed surface was searched with the potential PET-MAD-S 1.6, learned from r²SCAN without spin, with D3(BJ) added, in 432 relaxations from random starts, short hot dynamics, ligands placed anew and hops of anions. That potential was shown Mg in place of Co. The lowest forms were then annealed and ranked again by a second learned potential, for further starts. Only forms in which every ligand is whole and bonded to some metal atom or the new centre, and no other metal atom has moved by over 1.6 Å, were counted. Those counts include a deeper search, from new starts and with more moves of anions, for the surface with 1 Ga in place of its Co atom, and 1 CH₃ adsorbed. Molecules' shapes and spins were searched with the learned potential OrbMol-v2. DFT relaxed the lowest one or few of each, and its own lowest is given. A lower form may exist."}, "known_errors": ["This sort of step hasn't been checked against measurements on surfaces.", "A search with twice the effort and another seed led DFT to a form of one of the changed surfaces over 0.1 eV lower in 11 of 46 repeated cases (by up to 1.33 eV). Those repeats were made without any deeper search. On halides, slabs with 1.5 to 2.1 times the atoms changed 12 cases' energies by 0.076 eV on average (2.1% of their mean size), and by at most 0.22. VASP, on the same structures and where it found the same total moments, changed 26 cases' energies by 0.035 eV on average (1.3% of their mean size), and by at most 0.18. A finer k-mesh changed 24 cases' energies by 0.007 eV on average (0.2% of their mean size), and by at most 0.08.", "With two or more ligands on the atom, one search alone can miss a far lower form. ", "Molecules and crystals passed our check of the changes between like cases, against measured or tabulated enthalpies, which include the vibrations that these energies lack. r²SCAN+rVV10's mean errors, with their shares of the enthalpies' mean size, were 0.17 eV (5%) for 19 sublimations of halides, 0.10 eV (9%) for 13 gaseous dimers and adducts, 0.31 eV (33%) for 9 gas reactions that each exchange two to four F for Cl (half of it from InF₃ alone) and 0.33 eV (35%) for 4 reactions that form gaseous acetylacetonates. In the first two groups its values mostly lie above the enthalpies. On r²SCAN+rVV10's structures the four shares were 4, 8, 50 and 52% in HSE06-D3(BJ); 11, 10, 39 and 46% in rev-vdW-DF2; 43, 42, 41 and 53% in RPBE; 4, 5, 35 and 24% in ωB97M-V.", "Energies are electronic ones, extrapolated to no smearing, with no zero-point, thermal or entropy terms and no spin–orbit coupling. They hold for this slab and coverage, and the slab's size wasn't varied for this case.", "These are differences between minima. No barrier was calculated, nor any decomposition of the ligands, and each gas is the one written molecule, though some would condense or form larger ones.", "A conversion counts from the free reagent and the bare surface, so it includes the binding of all that stays. The merely adsorbed reagent may lie far lower, so a negative value doesn't show that the oxide is etched."], "values": [{"quantity": "energy of the conversion", "definition": "[the starting surface] + Ga(CH₃)₃ → [the surface with 1 Ga in place of its Co atom, and 1 CH₃ adsorbed] + Co(CH₃)₂", "eV": {"r²SCAN+rVV10": 1.47, "HSE06-D3(BJ)": 1.59, "rev-vdW-DF2": 1.32, "RPBE": 1.41}, "agreement": "The 3 methods with dispersion agree on the sign, and span 0.27 eV, or 18% of r²SCAN+rVV10's value. RPBE, without dispersion, has the same sign as r²SCAN+rVV10."}], "notes": ["In rev-vdW-DF2 a slab has next to no gap where r²SCAN+rVV10 gives it one, so those values are less sure.", "HSE06-D3(BJ)'s values are less sure, since the program warned of the starting surface and the surface with 1 Ga in place of its Co atom, and 1 CH₃ adsorbed (dispersion reference change).", "D3's coefficients for Co switch near these structures, by a step of about 0.08 eV for each such atom, so HSE06-D3(BJ)'s values, and any that build on them, are less sure."], "states": {"about": "All of these are r²SCAN+rVV10's, unless a key names another method. An atom's number is its place in the cell, and a bonded neighbour is any atom within about 1.3 times the sum of the covalent radii. Atoms' moments are Hirshfeld's. A slab's gap and edges are those of the whole thin slab at its k-points, surface states and underside included, so they aren't the material's own. Where a molecule has no bound empty level, its LUMO is a state of its box. The dipole is the whole cell's, and is positive where its positive end is on top. Numbers differ from state to state. Positions are those of the reacting atom, its ligands and their bonded neighbours, or of the atoms around a vacancy, with the vacuum along +z.", "each": [{"state": "the starting surface", "formula": "Co₆₄O₆₄", "bonded_neighbours_Å": {"Co55": "O103 2.09, O106 2.09, O81 2.10, O108 2.12, O105 2.12"}, "bonds_that_tie_it_to_the_surface_Å": {"Co55": [2.09, 2.09, 2.1, 2.12, 2.12]}, "bader_charges_e": {"Co55": 1.3}, "moments_muB": {"cell": 0.0, "Co55": 2.58, "sizes on the other Co": "2.53 to 2.58"}, "gap_eV": {"r²SCAN+rVV10": 1.05, "HSE06-D3(BJ)": 3.11}, "band_edges_from_the_vacuum_eV": {"r²SCAN+rVV10": {"highest_filled": -4.02, "lowest_empty": -2.96}, "HSE06-D3(BJ)": {"highest_filled": -5.07, "lowest_empty": -1.96}}, "dipole_e_Å": -0.01, "positions_Å": "Co55 2.99 6.04 12.30; O81 2.99 5.98 10.21; O103 1.49 7.51 12.33; O105 1.49 4.53 12.33; O106 4.48 7.51 12.33; O108 4.48 4.53 12.33"}, {"state": "Ga(CH₃)₃", "formula": "GaC₃H₉", "bonded_neighbours_Å": {"Ga1": "C2 1.96, C10 1.96, C6 1.96"}, "bader_charges_e": {"Ga1": 1.31, "C10": -0.41}}, {"state": "the surface with 1 Ga in place of its Co atom, and 1 CH₃ adsorbed", "formula": "Co₆₃GaCH₃O₆₄", "bonded_neighbours_Å": {"Ga128": "C129 1.97, O102 2.07, O105 2.08, O104 2.10, O107 2.11"}, "bonds_that_tie_it_to_the_surface_Å": {"Ga128": [2.07, 2.08, 2.1, 2.11]}, "ligands'_bonds_to_metal_atoms_Å": ["CH₃: C129–Ga128 1.97"], "bader_charges_e": {"Ga128": 1.74, "C129": -0.38, "sum over the ligands": -0.43}, "moments_muB": {"cell": -3.0, "Ga128": -0.03, "sizes on the other Co": "2.53 to 2.59"}, "gap_eV": {"r²SCAN+rVV10": 1.02, "HSE06-D3(BJ)": 3.08}, "band_edges_from_the_vacuum_eV": {"r²SCAN+rVV10": {"highest_filled": -4.15, "lowest_empty": -3.13}, "HSE06-D3(BJ)": {"highest_filled": -5.24, "lowest_empty": -2.15}}, "dipole_e_Å": -0.13, "positions_Å": "O102 1.55 7.44 12.31; O104 1.54 4.57 12.31; O105 4.42 7.45 12.31; O107 4.43 4.58 12.31; Ga128 2.98 6.03 12.79; C129 2.98 6.02 14.76; H130 3.85 5.47 15.14; H131 3.03 7.04 15.15; H132 2.08 5.55 15.14"}, {"state": "Co(CH₃)₂", "formula": "CoC₂H₆", "other_starts_relaxed_by_dft_lie_higher_by_eV": [0.32], "bonded_neighbours_Å": {"Co1": "C2 1.95, C6 1.95"}, "bader_charges_e": {"Co1": 0.75, "C2": -0.38, "C6": -0.38}, "moments_muB": {"molecule": 3.0, "Co1": 2.64, "C2": 0.13, "C6": 0.13}, "homo_lumo_gap_eV": {"r²SCAN+rVV10": 1.98, "HSE06-D3(BJ)": 3.53}, "positions_Å": "Co1 8.54 7.53 8.53; C2 6.86 7.39 7.54; H3 6.76 6.37 7.17; H4 6.04 7.62 8.22; H5 6.85 8.09 6.70; C6 10.19 8.55 8.46; H7 10.31 9.09 9.41; H8 11.03 7.86 8.33; H9 10.18 9.27 7.64"}]}, "run_times": ["r²SCAN+rVV10 relaxation in our DFT code, with the learned potential PET-MAD choosing the steps, 2 runs (128 to 132 atoms): 1,036 to 1,313 s each on 16 vCPUs (AMD EPYC).", "r²SCAN+rVV10 single point in our DFT code, with a search for lower electronic states, 2 runs (128 to 132 atoms): 737 to 2,471 s each on 16 vCPUs (AMD EPYC, Intel Xeon 6975P-C).", "search for low forms with the learned potential PET-MAD and D3(BJ), 4 runs (129 to 132 atoms): 1,254 to 2,864 s each on 16 vCPUs (AMD EPYC).", "search for low forms with the learned potential PET-MAD and D3(BJ) (128 atoms): 2,340 s on 32 vCPUs (AMD EPYC).", "rev-vdW-DF2 single point in our DFT code, with a search for lower electronic states, 2 runs (128 to 132 atoms): 273 to 389 s each on 16 vCPUs (AMD EPYC).", "RPBE single point in our DFT code, with a search for lower electronic states, 2 runs (128 to 132 atoms): 679 to 866 s each on 16 vCPUs (AMD EPYC).", "HSE06-D3(BJ) single point in our DFT code, with a search for lower electronic states (128 atoms): 78 s on one H200.", "search for a molecule's low forms with the learned potential OrbMol-v2, 2 runs (9 to 13 atoms): 17 to 24 s each on 8 vCPUs (AMD EPYC, Intel Xeon).", "r²SCAN+rVV10 relaxation of a molecule in our DFT code, with the learned potential OrbMol-v2 choosing the steps, 3 runs (9 to 13 atoms): 18 to 272 s each on 16 vCPUs (AMD EPYC).", "r²SCAN+rVV10 single point of a molecule in our DFT code, with a search for lower electronic states, 3 runs (9 to 13 atoms): 48 to 156 s each on 8 vCPUs (AMD EPYC).", "rev-vdW-DF2 single point of a molecule in our DFT code, with a search for lower electronic states, 2 runs (9 to 13 atoms): 28 to 61 s each on 8 vCPUs (AMD EPYC).", "RPBE single point of a molecule in our DFT code, with a search for lower electronic states, 2 runs (9 to 13 atoms): 14 to 41 s each on 8 vCPUs (AMD EPYC).", "HSE06-D3(BJ) single point of a molecule in our DFT code, with a search for lower electronic states (13 atoms): 14 s on one H200.", "ωB97M-V single point of a molecule in our DFT code, with a search for lower electronic states (13 atoms): 19 s on one H200.", "anneals by molecular dynamics, and relaxations with a learned potential, and not DFT (132 atoms): 84 s on one shared H100.", "HSE06-D3(BJ) single point in our DFT code, with a search for lower electronic states (132 atoms): 92 s on one H100.", "HSE06-D3(BJ) single point of a molecule in our DFT code, with a search for lower electronic states (9 atoms): 18 s on one H100.", "ωB97M-V single point of a molecule in our DFT code, with a search for lower electronic states (9 atoms): 38 s on one H100."]}